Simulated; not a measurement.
{"formula": "Rb2Tl2HgBr6", "space_group": "C2/m", "property": "electric field gradients and quadrupole couplings", "method": {"name": "r²SCAN+rVV10", "program": "dft", "known_error": "These runs use's own PAW data, which differ from the ground state's."}, "notes": ["The gradients are for atoms at rest. Vzz is the tensor's principal value of largest size. A coupling is the size of eQVzz/h, for the isotope's tabulated quadrupole moment Q (Stone, IAEA, INDC(NDS)-0833, 2021). A site's number counts its element's sites in the structure's order.", "Spin–orbit coupling is left out, which can move the gradients at and beside Tl and Hg. In our tests it moved some heavy elements' by next to nothing, and Bi's in Bi₂Se₃ by over half.", "We haven't compared a gradient at Tl and Hg with measurement, so the known error doesn't cover it.", "The remaining notes are on the crystal's structure and ground state.", "Without spin–orbit coupling, the gap in r²SCAN+rVV10 of a halide of Tl or Pb is typically about 10% too narrow."], "caution": "Some of these results are doubtful; see the notes after them.", "structure": {"cell": {"a": 8.446, "b": 13.431, "c": 7.627, "beta": 110.3}, "sites": [["Rb", "4g", 0, 0.3426, 0], ["Tl", "4h", 0, 0.1853, 0.5], ["Hg", "2a", 0, 0, 0], ["Br", "4i", 0.1894, 0, 0.7551], ["Br", "8j", 0.221, 0.1458, 0.2308]], "relaxed_in": "r²SCAN+rVV10", "starting_structure": "a calculated one from the Alexandria database"}, "values": {"sites": {"Rb": {"Vzz_1e21_V_per_m2": -2.22, "asymmetry": 0.99, "isotope": "87Rb", "quadrupole_coupling_size_MHz": 7.17, "highest_NQR_line_MHz": 4.13}, "Tl": {"Vzz_1e21_V_per_m2": 3.95, "asymmetry": 0.27}, "Hg": {"Vzz_1e21_V_per_m2": -1.51, "asymmetry": 0.84, "Vzz_axis": "at 47° to its shortest bond (to Br)", "isotope": "201Hg", "quadrupole_coupling_size_MHz": 14.1, "highest_NQR_line_MHz": 7.83}, "Br1": {"Vzz_1e21_V_per_m2": 12.2, "asymmetry": 0.37, "isotope": "79Br", "quadrupole_coupling_size_MHz": 91.1, "highest_NQR_line_MHz": 46.6}, "Br2": {"Vzz_1e21_V_per_m2": 19.1, "asymmetry": 0.42, "isotope": "79Br", "quadrupole_coupling_size_MHz": 143, "highest_NQR_line_MHz": 73.5}}}, "ground_state": {"method": "r²SCAN+rVV10", "program": "dft", "energy_above_hull_meV_per_atom": 69, "magnetic_order": "none"}, "notes_on_the_results": {"notes": ["Where the asymmetry is near 1, Vzz's sign and axis say little."]}, "run_times": {"this_property": ["r²SCAN+rVV10 single point with electric field gradients (11 atoms, 96 k-points): 47 s on 4 vCPUs (Intel Xeon)."]}}